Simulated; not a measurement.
{"material": "amorphous Al₇₆Ta₂₄ oxide", "nominal_atomic_percent": {"Al": 27.74, "O": 63.5, "Ta": 8.76}, "how_its_cells_were_made": "The learned potential PET-MAD-S 1.6 cooled 6 melts of about 99 atoms (starting temperature 3700 to 4200 K) at 82 to 93 K/ps, with its pressure corrected to DFT's, to 45% of their starting temperature, and then to 300 K in a few ps. VASP, in r²SCAN+rVV10 without spin, then relaxed each glass's atoms and volume at 0 K. Springs kept the hot anions from pairing. So fast a quench leaves more disorder than a real glass has, and the composition may really crystallise or unmix.", "cell": "Number 6 of 6. One cell's values scatter about the glass's.", "atoms_in_the_cell": {"Al": 27, "O": 63, "Ta": 9}, "structure": {"method": "A learned potential's quench, last relaxed in r²SCAN+rVV10 by our DFT code.", "cubic_cell_side_angstrom": 10.474, "positions_angstrom": {"Al": [[8.05, 6.33, 6.47], [8.84, 1.66, 4.49], [4.68, 7.34, 10.44], [10.34, 3.06, 6.7], [5.59, 1.67, 9.97], [7.17, 8.85, 8.42], [8.67, 7.47, 3.67], [0.98, 3.26, 0.83], [1.75, 4.18, 8.39], [7.22, 5.78, 10.03], [2.92, 2.06, 6.27], [9.47, 4.64, 3.99], [0.77, 8.06, 5.34], [9.84, 0.91, 2.07], [7.95, 9.13, 1.09], [0.71, 0.59, 5.12], [3.69, 4.12, 0.36], [6.03, 2.85, 4.72], [3.32, 9.85, 5.51], [6.39, 1.27, 2.13], [9.39, 5.54, 1.15], [8.82, 3.93, 8.62], [0.65, 9.12, 0.45], [4.09, 9.63, 8.11], [8.39, 3.0, 1.22], [8.45, 9.32, 5.92], [7.4, 1.46, 7.11]], "O": [[0.74, 4.74, 3.75], [3.62, 8.51, 9.59], [8.6, 6.0, 4.79], [4.75, 8.52, 1.39], [1.57, 7.91, 1.39], [4.33, 5.64, 8.28], [9.07, 5.45, 7.64], [5.56, 8.66, 7.7], [5.44, 3.45, 6.22], [3.21, 3.33, 4.72], [6.89, 4.61, 8.66], [8.88, 6.58, 10.23], [0.53, 7.38, 6.88], [0.1, 8.5, 9.43], [0.14, 3.45, 8.46], [9.42, 0.37, 5.62], [7.53, 9.52, 9.97], [1.85, 10.36, 0.16], [1.94, 2.5, 2.07], [3.21, 3.3, 7.6], [3.64, 6.05, 5.69], [1.25, 5.84, 8.93], [8.65, 2.61, 7.46], [1.56, 9.57, 5.32], [2.21, 3.61, 10.09], [6.15, 2.0, 8.26], [2.88, 1.02, 4.67], [6.56, 5.31, 1.17], [9.47, 3.25, 5.07], [1.58, 6.99, 4.27], [4.28, 3.53, 1.94], [3.07, 5.5, 2.97], [6.24, 4.24, 3.71], [4.73, 1.14, 1.17], [9.89, 6.67, 2.54], [6.24, 7.17, 9.63], [3.07, 10.46, 2.42], [8.21, 1.67, 2.73], [8.37, 7.91, 7.28], [7.25, 1.75, 5.33], [10.02, 2.22, 0.91], [9.67, 9.77, 1.37], [4.62, 9.35, 4.41], [7.26, 8.6, 4.66], [8.66, 4.19, 10.38], [1.11, 1.83, 6.32], [4.07, 5.82, 0.63], [6.77, 10.05, 2.18], [4.57, 0.27, 9.47], [0.05, 1.15, 3.6], [7.56, 10.21, 7.24], [0.65, 5.01, 1.14], [6.3, 6.33, 6.4], [3.66, 0.5, 6.92], [7.65, 7.8, 2.24], [5.37, 1.73, 3.53], [9.66, 8.45, 4.76], [1.21, 4.48, 6.42], [6.97, 2.08, 0.64], [5.36, 6.84, 3.41], [8.81, 4.31, 2.39], [4.79, 3.26, 9.82], [3.39, 8.47, 6.77]], "Ta": [[4.67, 6.97, 6.99], [3.63, 9.99, 0.6], [1.43, 6.35, 2.42], [5.24, 5.18, 2.47], [3.42, 1.77, 2.92], [10.31, 6.92, 8.51], [2.29, 4.96, 4.93], [5.22, 3.84, 8.0], [5.88, 8.62, 3.3]]}}, "density": {"method": "The volume that VASP's r²SCAN+rVV10 gave after the learned potential's quench.", "known_error": "It was 4% from the measured density (root mean square) in 45 oxide glasses and dense films.", "g_per_cm3": 4.86}, "thermal_conductivity": {"method": "Calculated by the harmonic theory of Allen and Feldman, in r²SCAN+rVV10 without spin, by our plane-wave PAW DFT code. That relaxed the cell's atoms again at its volume, to 0.003 eV/Å, and found its force constants by perturbation theory, at 500 eV and Γ. They were interpolated to 4×4×4 wavevectors, with the long-ranged forces of the Born charges. A mode's diffusivity sums its couplings to the others by the heat flux, and we gave that sum's delta function a Gaussian's standard deviation of 1.4 meV, which is four spacings of the lower half of the modes. The modes have Bose–Einstein statistics, and the structure is frozen at every temperature. Anharmonicity, the long free paths of sound waves, any electrons' heat and a film's interfaces are left out.", "known_error": "It usually reads low, and it failed its check on films. For about 55 bulk oxide glasses at room temperature, it gave a median 0.8 of the measured value, and 0.65 to 1.1 for eight in ten. About a quarter of those were measured as diffusivities, which we multiplied by our own heat capacities. For 19 oxide and nitride films the median was 0.8 too, but that range was 0.5 to 1.6, and it predicted the changes between one laboratory's films no better than assuming none. In–Zn and In–Ga–Zn oxides read 0.45 to 0.75, and no oxide of Hf or Zr could be checked. Other temperatures are nearly unchecked, and the cold values can be much lower still, as Si₃N₄'s was at 100 K.", "at_300_k_w_per_m_k": 1.03, "along_x_y_and_z_at_300_k_w_per_m_k": [0.964, 1.01, 1.12], "by_temperature_w_per_m_k": {"100 K": 0.41, "150 K": 0.631, "200 K": 0.803, "250 K": 0.932, "300 K": 1.03, "400 K": 1.16, "500 K": 1.23, "600 K": 1.27}}, "dielectric_response": {"method": "Perturbation theory in r²SCAN+rVV10 by our DFT code, on a shifted 2×2×2 mesh, with the ions' part from the harmonic modes at Γ. One soft mode can dominate that part in a cell.", "known_error": "These weren't themselves checked against measurements. In 356 oxide cells both constants were a median 2% above those of a method in VASP, whose static constant erred by about 25% against measured oxides. That one was 1.6 to 1.8 times too high for five of nine films with much La or Zr, and only 0.4 to 0.6 of the four highest measured constants, those of Nb₂O₅, SrTa₂O₆, LaLuO₃ and a bismuth borate.", "electronic_dielectric_constant": 3.26, "static_dielectric_constant": 10.7, "mean_born_charges_e": {"Al": 2.95, "O": -2.01, "Ta": 5.25}}, "run_times": ["r²SCAN+rVV10 relaxation, perturbation theory with a field and Allen–Feldman sums in our DFT code (99 atoms): 388 s on 16 vCPUs (AMD EPYC)."]}